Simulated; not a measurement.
{"formula": "Sr3LaMn4O12", "space_group": "P-42m", "property": "magnetic ground state among collinear orders", "method": {"name": "r²SCAN+U (U = 1.7 eV on Mn)", "program": "dft", "known_error": "On oxides and halides with a U in our tests, it told rightly whether a magnet has a net moment or is an antiferromagnet in 158 of 184, missed measured ordered moments by 0.3 μB on average, and gave an order to 10 of 11 that really have none. Its competing phases and elements may have used any of our builds. Put on one zero, their energies agreed within 0.13 meV per atom in nine of ten, but about one magnetic run in fifty ended in another state."}, "notes": ["The moments are spins alone, and a site's is that within a sphere whose radius is about 0.4 of its atom's shortest bond.", "The polarisation is averaged over about 0.1 eV."], "caution": "Some of these results are doubtful; see the notes after them.", "structure": {"cell": {"a": 5.404, "c": 7.729}, "sites": [["Sr", "1a", 0, 0, 0], ["Sr", "1b", 0.5, 0.5, 0.5], ["Sr", "1c", 0, 0, 0.5], ["La", "1d", 0.5, 0.5, 0], ["Mn", "4m", 0, 0.5, 0.2518], ["O", "2e", 0.5, 0, 0], ["O", "2f", 0.5, 0, 0.5], ["O", "4n", 0.2306, 0.2306, 0.2464], ["O", "4n", 0.2757, 0.2757, 0.7563]], "relaxed_in": "r²SCAN+U (U = 1.7 eV on Mn)", "starting_structure": "a calculated one from the Alexandria database"}, "values": {"magnetic_order": "ferromagnetic", "kind_of_order_is_decided_in_this_method": false, "net_moment_μB_per_formula_unit": 13.0, "magnetisation_T": 0.67, "site_moments_μB": {"Mn": 2.87}, "spin_polarisation_at_fermi_level_percent": 100, "whole_band_gap_of_the_insulating_spin_eV": 2.52, "list_of_orders": [{"order": "parallel spins", "energy_meV_per_magnetic_atom": 0}, {"order": "spins opposed in 2/5 of the Mn–Mn pairs at 3.83 Å and none at 3.88 Å", "energy_meV_per_magnetic_atom": 6.0}, {"order": "spins opposed in 1/5 of the Mn–Mn pairs at 3.83 Å and all at 3.88 Å", "energy_meV_per_magnetic_atom": 11.0}, {"order": "spins opposed in 4/5 of the Mn–Mn pairs at 3.83 Å and none at 3.88 Å", "energy_meV_per_magnetic_atom": 13.1}, {"order": "spins opposed in all of the Mn–Mn pairs at 3.83 Å and all at 3.88 Å", "energy_meV_per_magnetic_atom": 149}]}, "ground_state": {"method": "r²SCAN+U", "program": "dft", "energy_above_hull_meV_per_atom": 10}, "notes_on_the_results": {"notes": ["By their coarse meshes of k-points, the list's energies can be several meV off.", "The magnetic order is undecided, since the lowest states are too close to rank with confidence. One of them has opposed spins and no net moment, and the values are for another. The pairs that O bridges at over 140° are Mn–O–Mn at 3.82 Å (168 to 180°) and 3.89 Å (180°).", "This is the lowest state found from 12 collinear starts. The list's distances and energies, per Mn, are from rougher runs with fewer k-points, on the structure relaxed from parallel spins. With the two compared states relaxed and with the full k-points, the best other state (spins opposed in 4/5 of the pairs at 3.83 Å and none at 3.88 Å) lies 0.7 meV per Mn higher. The list leaves out further states, from +20 up.", "The electrons with a U may settle in several states, and this is the lowest that a search found in this cell.", "It is a half-metal, with its gap in the minority spin.", "The crystal comes out as a metal with its U, which suits insulators: a U favours moments, and an order of charges or orbitals that would open a gap can be missed."]}}